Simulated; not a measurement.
{"material": "amorphous SiO₂/largely crystalline HfO₂ with an oxide layer of P, at 3.6×10¹⁴ cations/cm²", "family": "thinner and thicker dipole layers between amorphous silica and largely crystalline hafnia", "design": {"dopant": "P", "codopant": null, "share": 50, "cations": 4}, "added_cations_1e14_per_cm2": {"P": 3.63}, "method": "Learned potentials made this structure. NEP89 quenched the two films, and PET-MAD relaxed them, and then, with every mass set to 25 u, melted the middle of the stack at 5000 K, held it at 3200 K for 4.5 ps, cooled it to 1400 K in 9 ps and then to 100 K, and relaxed it. r²SCAN at 500 eV (PAW, Γ point, dipole correction) then relaxed it for up to 12 steps, towards 0.12 eV/Å. Atoms tagged 0 stayed where the potentials put them, and those tagged 2 moved as one body. The undoped stacks' and crystalline oxides' values were calculated beforehand in the DFT code, with the same PAW files. A threshold shift is the vacuum step of a blank, which is the same stack with a layer of HfO₂, less this stack's. In trials with P alone, at eight cations a cell, no chain of bonds joined the silica to the hafnia in 3 of 16 cells. The shift of such a cell is that of two separate faces with the oxide between them, and not of a bonded gate stack. The blank's layer has as many cations as this one. What HSE06 adds to the blank is taken from a blank with eight. No cell was tested for whether bonds still join the silica to the hafnia.", "check_against_measurements": "At this dose the method failed its check. With La, Al and Y, mean shifts from the blank were 0.165 V off, where predicting no shift gives 0.166, though the three came out in the measured order. From the stack with no layer, which wasn't the check's zero, they were 0.05 V off. The measured values were interpolated or scaled from other doses, and the other elements and quantities are unchecked at this one. No measured shift was compared for P.", "limits": "There is no silicon channel, gate metal or fixed charge, and the layer was put at the interface by hand. The potentials have no explicit long-range electrostatics. PET-MAD's energies favour large dipoles more than r²SCAN's do, so it probably exaggerates differences between layers. The slab's free faces can set its gap. The melt's height is fixed by an assumed volume for each oxide, which the added thickness mostly repeats.", "note": "This is one small glass. Its step scatters from glass to glass by 0.6 to 1.2 V, depending on the layer, so only the mean of many is a prediction. A state's shares are as the DFT code divides it among the atoms, and another division would give other shares.", "zero_of_the_shifts": "The blank only adds HfO₂ to HfO₂, which should shift nothing, yet its vacuum step lies 0.21 ± 0.05 V from that of the stack with no layer, for an unknown cause. So the zero of these shifts is unsure by about that much, and those from the blank were mostly more negative than the measured ones.", "threshold_shift_of_all_cells_V": {"mean": -0.43, "standard_error": 0.091, "cells": 123, "mean_from_the_stack_with_no_layer": -0.207}, "r2SCAN": {"vacuum_step_hafnia_less_silica_eV": -0.796, "slab_gap_eV": 4.485, "highest_filled_state_shares": {"O": 0.96, "Si": 0.0, "Hf": 0.04, "P": 0.0}, "lowest_empty_state_shares": {"O": 0.4, "Si": 0.0, "Hf": 0.6, "P": 0.0}, "threshold_shift_V": -1.124, "largest_force_left_eV_per_angstrom": 0.163, "dopants": {"P": {"effective_coordination_number": 3.94, "oxygen_bond_angstrom": 1.541, "share_of_its_oxygens_on_Si": 0.13, "share_of_its_oxygens_on_Hf": 0.8}}, "Si_O_Si_bridges": 45, "oxygens_on_one_Si": 6, "O_O_bonds": 0}, "structure_from_the_learned_potentials": {"cell_angstrom": [10.5, 10.5, 29.0], "elements": "O O O O O O O O Si O Si O O O Si O Si O O Si O Si O O Si Si Si O O O Si O O O Si O Si O O O Si O O O O O O O O Si Si Si Si O Si O O O O Si O O Si O Si O Si O O O Si Si Hf O O Hf Hf O O O O Hf O O O O O Hf O Hf O O O O Hf O O Hf O Hf O Hf O O O O O O Hf O O O O Hf Hf Hf O Hf O O Hf O O O Hf O Hf O O O Hf Hf O O Hf O Hf O O O Hf O Hf O O O O O P P O P O O P O O O", "tags": "00101010110110110010100000011110010101010110100010100010111100111010101121212222121221211112112121121212221122221211212211212212212211211112121111111111111111", "positions_angstrom": [[5.346, 7.885, 5.774], [6.791, 5.822, 6.174], [6.386, 1.905, 9.935], [0.037, 2.566, 6.989], [7.527, 7.359, 14.77], [3.437, 4.273, 8.408], [6.179, 5.247, 15.03], [1.665, 0.792, 6.021], [3.909, 9.801, 11.519], [8.996, 5.324, 14.017], [1.586, 2.216, 6.783], [7.26, 4.784, 10.184], [0.475, 1.784, 11.976], [2.336, 8.826, 7.52], [7.607, 0.893, 9.745], [1.767, 3.887, 10.058], [7.77, 0.373, 6.622], [4.191, 5.452, 6.15], [6.942, 5.538, 12.62], [1.474, 7.513, 7.996], [5.884, 3.212, 11.989], [8.383, 5.905, 6.443], [7.542, 0.557, 8.218], [5.347, 9.317, 7.97], [9.937, 8.491, 6.233], [5.214, 8.133, 9.084], [2.143, 9.734, 6.159], [0.94, 5.353, 14.602], [4.198, 8.803, 12.788], [4.139, 8.867, 10.174], [9.352, 2.025, 11.805], [5.153, 6.782, 8.169], [8.458, 3.424, 8.309], [0.937, 0.249, 14.105], [2.932, 2.97, 9.223], [4.938, 0.558, 11.714], [5.375, 6.476, 6.572], [10.455, 9.696, 11.918], [8.534, 5.994, 8.069], [2.422, 10.413, 11.743], [9.028, 3.075, 6.811], [3.505, 1.613, 17.621], [9.939, 4.931, 9.867], [8.937, 9.77, 6.323], [0.698, 5.398, 11.971], [9.098, 7.178, 5.697], [3.725, 9.862, 5.718], [1.899, 6.135, 7.216], [8.99, 1.469, 10.326], [8.52, 4.809, 9.179], [7.574, 8.52, 10.891], [2.922, 4.879, 6.978], [5.168, 9.394, 6.341], [10.449, 7.977, 7.688], [9.557, 8.396, 12.144], [0.84, 8.941, 5.454], [6.422, 7.712, 10.114], [8.616, 3.482, 11.954], [8.731, 1.204, 13.04], [10.484, 5.803, 13.397], [6.382, 10.398, 5.908], [2.355, 1.893, 8.17], [1.01, 0.297, 12.474], [3.886, 2.387, 10.331], [7.166, 4.218, 11.704], [8.192, 1.866, 6.114], [5.264, 2.017, 11.067], [2.261, 3.598, 6.186], [1.433, 6.729, 9.554], [8.988, 4.465, 5.959], [0.933, 5.28, 10.334], [7.454, 5.907, 14.128], [4.012, 2.38, 23.12], [7.941, 8.656, 12.518], [2.723, 4.133, 23.49], [8.098, 5.899, 19.308], [1.346, 4.132, 22.021], [0.224, 9.382, 21.724], [8.004, 5.875, 21.53], [7.998, 9.377, 21.529], [5.349, 9.124, 14.996], [4.008, 9.38, 23.121], [7.246, 0.476, 19.92], [5.477, 5.881, 21.723], [5.162, 7.63, 23.542], [6.015, 1.663, 18.009], [2.75, 9.38, 21.538], [2.63, 2.516, 19.384], [0.386, 7.433, 16.284], [0.652, 5.286, 16.556], [7.167, 4.104, 19.822], [7.968, 7.629, 23.482], [4.28, 0.975, 19.797], [3.977, 4.035, 19.222], [1.345, 7.633, 22.022], [9.296, 7.493, 19.79], [2.717, 0.63, 23.492], [2.835, 9.451, 19.389], [1.819, 9.145, 17.676], [4.014, 5.88, 23.118], [7.536, 0.66, 15.492], [6.597, 4.132, 22.015], [1.694, 0.626, 19.85], [10.409, 7.633, 23.546], [5.164, 4.131, 23.543], [2.72, 7.633, 23.494], [2.824, 8.756, 14.908], [1.581, 7.78, 19.919], [9.257, 9.38, 23.113], [2.754, 5.884, 21.537], [0.226, 2.382, 21.724], [5.473, 9.382, 21.725], [1.546, 4.174, 19.965], [9.259, 2.381, 23.114], [5.621, 7.671, 18.092], [7.422, 9.179, 15.559], [5.16, 0.631, 23.545], [0.993, 9.3, 15.821], [7.967, 0.633, 23.478], [10.407, 0.631, 23.542], [0.272, 7.674, 18.385], [6.784, 7.692, 19.868], [7.97, 4.134, 23.491], [6.813, 6.118, 17.908], [6.59, 0.632, 22.013], [8.001, 2.389, 21.53], [8.196, 9.207, 19.393], [0.229, 5.883, 21.729], [10.411, 4.13, 23.544], [0.291, 0.879, 16.65], [1.344, 0.632, 22.02], [9.258, 5.879, 23.116], [1.066, 3.188, 17.547], [4.726, 6.777, 16.545], [6.593, 7.632, 22.012], [9.708, 5.711, 17.96], [2.984, 5.678, 19.471], [4.028, 7.524, 19.298], [1.921, 6.032, 17.823], [2.752, 2.378, 21.538], [7.568, 2.27, 19.229], [5.474, 2.382, 21.725], [9.319, 1.022, 14.883], [9.754, 9.392, 18.24], [7.16, 8.956, 17.536], [7.267, 10.034, 10.501], [9.697, 2.912, 15.923], [9.349, 2.196, 18.317], [4.188, 8.441, 14.297], [4.697, 0.922, 18.297], [9.464, 9.508, 15.254], [4.729, 5.788, 15.364], [9.08, 7.889, 10.627], [4.638, 9.865, 18.061], [10.395, 2.274, 17.154], [10.301, 7.424, 13.177], [3.709, 4.747, 15.44], [4.42, 6.878, 14.165]]}, "structure_after_r2SCAN": {"cell_angstrom": [10.5, 10.5, 29.0], "elements": "O O O O O O O O Si O Si O O O Si O Si O O Si O Si O O Si Si Si O O O Si O O O Si O Si O O O Si O O O O O O O O Si Si Si Si O Si O O O O Si O O Si O Si O Si O O O Si Si Hf O O Hf Hf O O O O Hf O O O O O Hf O Hf O O O O Hf O O Hf O Hf O Hf O O O O O O Hf O O O O Hf Hf Hf O Hf O O Hf O O O Hf O Hf O O O Hf Hf O O Hf O Hf O O O Hf O Hf O O O O O P P O P O O P O O O", "tags": "00101010110110110010100000011110010101010110100010100010111100111010101121212222121221211112112121121212221122221211212211212212212211211112121111111111111111", "positions_angstrom": [[5.346, 7.885, 5.774], [6.791, 5.822, 6.174], [6.501, 1.895, 9.988], [0.037, 2.566, 6.989], [7.747, 7.1, 14.843], [3.437, 4.273, 8.408], [6.274, 4.992, 14.902], [1.665, 0.792, 6.021], [4.049, 9.743, 11.503], [9.165, 5.064, 13.992], [1.586, 2.216, 6.783], [7.26, 4.771, 10.172], [0.645, 1.67, 11.786], [2.336, 8.826, 7.52], [7.68, 0.844, 9.752], [1.756, 3.854, 10.024], [7.77, 0.373, 6.622], [4.191, 5.452, 6.15], [7.139, 5.474, 12.597], [1.474, 7.513, 7.996], [5.93, 3.205, 12.0], [8.383, 5.905, 6.443], [7.542, 0.557, 8.218], [5.347, 9.317, 7.97], [9.937, 8.491, 6.233], [5.214, 8.133, 9.084], [2.143, 9.734, 6.159], [1.171, 5.127, 14.406], [4.534, 8.736, 12.711], [4.153, 8.82, 10.152], [9.514, 1.944, 11.738], [5.153, 6.782, 8.169], [8.458, 3.424, 8.309], [1.213, 0.25, 13.987], [2.932, 2.97, 9.223], [5.003, 0.554, 11.677], [5.375, 6.476, 6.572], [10.586, 9.558, 11.928], [8.534, 5.994, 8.069], [2.547, 10.263, 11.682], [9.028, 3.075, 6.811], [4.46, 1.363, 17.447], [9.952, 4.932, 9.832], [8.937, 9.77, 6.323], [0.765, 5.35, 11.895], [9.098, 7.178, 5.697], [3.725, 9.862, 5.718], [1.899, 6.135, 7.216], [9.106, 1.345, 10.286], [8.52, 4.809, 9.179], [7.622, 8.482, 10.939], [2.922, 4.879, 6.978], [5.168, 9.394, 6.341], [10.449, 7.977, 7.688], [9.648, 8.289, 12.167], [0.84, 8.941, 5.454], [6.448, 7.732, 10.121], [8.684, 3.361, 11.83], [9.047, 1.198, 13.082], [10.598, 5.646, 13.354], [6.382, 10.398, 5.908], [2.355, 1.893, 8.17], [1.155, 0.206, 12.377], [3.963, 2.408, 10.28], [7.25, 4.147, 11.671], [8.192, 1.866, 6.114], [5.318, 2.021, 11.053], [2.261, 3.598, 6.186], [1.45, 6.73, 9.54], [8.988, 4.465, 5.959], [0.953, 5.268, 10.278], [7.65, 5.69, 14.13], [5.05, 2.097, 22.951], [8.044, 8.63, 12.587], [3.76, 3.85, 23.321], [9.069, 5.609, 19.1], [2.384, 3.849, 21.852], [1.262, 9.1, 21.555], [9.042, 5.592, 21.361], [9.036, 9.094, 21.36], [5.792, 9.059, 14.873], [5.046, 9.097, 22.952], [8.256, 0.171, 19.735], [6.515, 5.598, 21.554], [6.2, 7.347, 23.373], [6.955, 1.407, 17.887], [3.788, 9.098, 21.369], [3.608, 2.243, 19.221], [1.276, 7.135, 16.138], [1.674, 5.047, 16.299], [8.112, 3.861, 19.678], [9.006, 7.346, 23.313], [5.238, 0.701, 19.628], [4.94, 3.774, 18.978], [2.383, 7.35, 21.853], [10.262, 7.241, 19.607], [3.755, 0.348, 23.323], [3.792, 9.167, 19.213], [2.668, 8.864, 17.594], [5.052, 5.597, 22.949], [8.057, 0.514, 15.485], [7.635, 3.849, 21.846], [2.661, 0.354, 19.687], [11.447, 7.35, 23.377], [6.202, 3.848, 23.374], [3.758, 7.35, 23.325], [3.24, 8.854, 14.842], [2.584, 7.492, 19.789], [10.295, 9.097, 22.944], [3.792, 5.601, 21.368], [1.264, 2.1, 21.555], [6.511, 9.1, 21.556], [2.544, 3.888, 19.798], [10.296, 2.099, 22.945], [6.565, 7.359, 17.942], [7.933, 9.052, 15.367], [6.198, 0.349, 23.376], [1.43, 9.132, 15.932], [9.005, 0.35, 23.309], [11.445, 0.348, 23.373], [1.275, 7.275, 18.273], [7.783, 7.428, 19.662], [9.008, 3.851, 23.322], [7.721, 5.802, 17.718], [7.628, 0.349, 21.844], [9.038, 2.106, 21.361], [9.16, 8.918, 19.143], [1.267, 5.6, 21.56], [11.449, 3.847, 23.375], [0.991, 0.671, 16.565], [2.381, 0.349, 21.851], [10.296, 5.596, 22.947], [1.966, 2.93, 17.334], [5.263, 6.572, 16.582], [7.63, 7.349, 21.843], [10.681, 5.374, 17.819], [3.972, 5.416, 19.311], [5.039, 7.255, 19.212], [2.792, 5.82, 17.778], [3.79, 2.095, 21.37], [8.479, 2.012, 19.124], [6.512, 2.1, 21.556], [9.834, 0.918, 14.848], [10.658, 8.983, 17.817], [7.996, 8.715, 17.345], [7.352, 10.001, 10.546], [10.44, 2.729, 15.863], [10.262, 2.036, 18.267], [4.566, 8.454, 14.244], [5.636, 0.652, 18.129], [9.94, 9.329, 15.138], [4.978, 5.749, 15.342], [9.102, 7.805, 10.67], [5.556, 9.606, 17.872], [11.223, 2.098, 17.039], [10.32, 7.259, 13.188], [3.761, 4.882, 15.468], [4.695, 6.853, 14.198]]}, "run_times": ["melt and quench of 2 cells with the learned potential PET-MAD, 64 runs (158 atoms): 2,179 to 6,415 s each on 4 vCPUs (AMD EPYC, Intel Xeon).", "r²SCAN relaxation, 128 runs (158 atoms): 103 to 735 s each on 16 vCPUs (AMD EPYC, Intel Xeon).", "HSE06 single point, 4 runs (158 atoms): 361 to 470 s each on 16 vCPUs (AMD EPYC)."]}